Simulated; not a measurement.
{"reaction": "Ir(allyl)(CO)3 → Ir(allyl)(CO)2 + CO", "what": "Loss of CO from (allyl)tricarbonyliridium as a neutral molecule, in the gas", "ligands": {"allyl": "allyl", "CO": "carbonyl"}, "about": "Each species is calculated as one uncharged molecule in vacuum, in its lowest form found, whatever its form in a real solid, liquid or vapour. Molecules are chosen to fill series, and some have never been made.", "series": ["Loss of CO from M(allyl)(CO)3 as a neutral molecule, in the gas"], "method": {"program": "The DFT code, in Gaussian basis sets, with all electrons and scalar relativity (X2C).", "structures": "Shapes, conformers and spins were searched with the learned potential OrbMol-v2. The lowest few of each spin were then relaxed in PBE0-D3(BJ), which also gave the harmonic vibrations. That used x2c-TZVPPall on C and H, and the energies' basis on other atoms.", "energies": "Single points on those structures, each with a search for lower electronic states, in x2c-TZVPPall (quadruple zeta from K on) with added diffuse functions, and with no counterpoise correction. Open shells are unrestricted, and so is a singlet where that lowers it. Each species has the spin that is lowest in ωB97M-V, which is the main method. ωB97M(2) is a double hybrid. Its second-order term can fail badly for a partly filled d shell, above all in the first row.", "CCSD(T)": "On restricted Hartree–Fock orbitals, in x2c-TZVPPall, plus MP2's change on going to x2c-QZVPPall with added diffuse functions. Hf to Hg instead have cc-pwCVTZ-PP and cc-pwCVQZ-PP, with core potentials. The valence is correlated, with any shells just under it, and the rest is frozen. It isn't extrapolated to a complete basis.", "thermal_terms": "An ideal gas at 1 bar, of rigid rotors with PBE0-D3(BJ)'s unscaled harmonic vibrations. The entropy of modes under about 100 cm⁻¹ is damped by Grimme's formula. Only one conformer counts, so entropies and free energies of floppy molecules are rough. All the methods share these terms, and the spin–orbit shift.", "charges_and_bond_orders": "Intrinsic charges and spin populations come from the DFT code's own form of intrinsic atomic orbitals, and bond orders are Wiberg–Mayer indices in similar orbitals.", "spin_orbit_coupling": "Its shift is that of self-consistent two-component PBE0, in a triple-zeta basis with spin–orbit core potentials on heavy atoms. A light degenerate radical has its first-order lowering instead, and a free F, Cl or Br atom has its hydride's shift plus that lowering (an atom's from the DFT code's built-in PBE atom)."}, "check_against_measurements": "This reaction counts as unchecked, as the check had too few cases like it. On 25 measured binding enthalpies of neutral ligands (mostly CO on transition metals, and amines and ethers on group 13), ωB97M-V is off by a mean of 13 kJ/mol (12%), and misses the marks that were set beforehand.", "check_of_the_search": "Of 139 random reactions that were searched again, with 2.5 times the effort and other random starts, 0 of 263 species and 2 of 32 saddles came out over 4 kJ/mol lower. The largest fall in a barrier was 41 kJ/mol (13%). The reaction enthalpies moved by a mean of 0.1 kJ/mol (0.04%). That leaves out 1 whose repeat hadn't ended.", "products_less_reactants": {"enthalpy_at_298_K_kJ_per_mol": {"ωB97M-V": 64.6, "PBE0-D3(BJ)": 86.1, "r²SCAN-D4": 93.0, "ωB97M(2)": 76.0, "CCSD(T)": 61.7}, "agreement": "The 5 values agree on its sign. They span 31 kJ/mol, or 48% of ωB97M-V's.", "its_parts_kJ_per_mol": {"ωB97M-V electronic energy": 69.8, "spin–orbit shift": 1.0, "PBE0-D3(BJ) zero-point energy": -8.5, "heating to 298 K": 2.2}, "PBE0-D3(BJ)_entropy_at_298_K_J_per_mol_K": 152, "ωB97M-V_Gibbs_energy_at_1_bar_kJ_per_mol": {"298 K": 19, "500 K": -13, "700 K": -44}, "D3(BJ)_dispersion's_part_of_PBE0's_value_kJ_per_mol": 10.2}, "the_broken_bond_in_PBE0-D3(BJ)": {"ligand": "CO", "distances_Å": {"Ir–C": 1.936}, "bond_order": 0.74, "relaxed_force_constant_N_per_m": 267, "ligand's_intrinsic_charge_e": -0.18, "ligand's_Bader_charge_e": -0.14, "electronic_energy_to_part_the_unrelaxed_fragments_kJ_per_mol": 167, "their_relaxation_afterwards_kJ_per_mol": {"the rest": -74, "the ligand": -1}}, "ceilings_on_the_rate": {"method": "A rough ceiling, as no path was searched: the equilibrium constant, times the rate at which the two products would rejoin if every collision of hard spheres 5 Å across did so, and at most kT/h. A barrier to rejoining, a change of spin or the need to line up makes the real rate lower, perhaps by powers of ten. It's the forward rate alone, in the high-pressure limit, so a small molecule at a reactor's pressure can be far slower, and a surface far faster. The rates aren't checked against measurements, and an error of 10 kJ/mol changes one 8-fold at 300 °C. The methods share their entropies, whose error can be tenfold too, and isn't in the spread.", "200 °C": {"log10_of_the_rate_per_s": {"ωB97M-V": 10.8, "PBE0-D3(BJ)": 8.4, "r²SCAN-D4": 7.7, "ωB97M(2)": 9.5, "CCSD(T)": 11.1}, "spread_across_methods_in_powers_of_ten": 3.5, "in_ωB97M-V": {"set_by": "the products' parting", "ΔH_kJ_per_mol": 63, "log10_of_the_prefactor_of_exp(−ΔH/RT)_per_s": 17.8}}, "300 °C": {"log10_of_the_rate_per_s": {"ωB97M-V": 12.0, "PBE0-D3(BJ)": 10.1, "r²SCAN-D4": 9.4, "ωB97M(2)": 11.0, "CCSD(T)": 12.3}, "spread_across_methods_in_powers_of_ten": 2.8, "in_ωB97M-V": {"set_by": "the products' parting", "ΔH_kJ_per_mol": 62, "log10_of_the_prefactor_of_exp(−ΔH/RT)_per_s": 17.7}}, "400 °C": {"log10_of_the_rate_per_s": {"ωB97M-V": 12.9, "PBE0-D3(BJ)": 11.2, "r²SCAN-D4": 10.7, "ωB97M(2)": 12.0, "CCSD(T)": 13.1}, "spread_across_methods_in_powers_of_ten": 2.4, "in_ωB97M-V": {"set_by": "the products' parting", "ΔH_kJ_per_mol": 61, "log10_of_the_prefactor_of_exp(−ΔH/RT)_per_s": 17.6}}}, "species": [{"species": "Ir(allyl)(CO)3", "name": "(allyl)tricarbonyliridium", "formula": "C6H5IrO3", "spin": "singlet", "spins_tried": ["singlet", "triplet"], "starts_relaxed": {"by the learned potential": 30, "by DFT, until clearly higher": 3}, "in_PBE0-D3(BJ)": {"bonds_to_the_centre": [{"ligand": "allyl", "count": 1, "binds": "by 3 of its 3 possible donor atoms", "distances_Å": {"Ir–C": [2.139, 2.199, 2.202]}, "sum_of_those_bonds'_orders": 1.22, "ligand's_intrinsic_charge_e": -0.32}, {"ligand": "CO", "count": 2, "distances_Å": {"Ir–C": 1.9}, "bond_order": 0.88, "relaxed_force_constant_N_per_m": 324, "ligand's_intrinsic_charge_e": -0.16}, {"ligand": "CO", "count": 1, "distances_Å": {"Ir–C": 1.936}, "bond_order": 0.74, "relaxed_force_constant_N_per_m": 267, "ligand's_intrinsic_charge_e": -0.18}], "angles_degrees": {"C–Ir–C": [94, 108, 109], "C–Ir–allyl": [107, 119, 120]}, "centre's_charge_e": {"intrinsic": 0.83, "Bader": 0.59}, "dipole_moment_D": 2.29, "highest_filled_level_eV": -6.65, "orbital_gap_eV": 5.58, "zero_point_energy_kJ_per_mol": 253.3, "entropy_at_298_K_J_per_mol_K": 437, "strongest_harmonic_infrared_bands_[cm⁻¹,km/mol]": [[495, 57], [558, 80], [2099, 935], [2108, 1140], [2164, 491]], "atoms_Å": "Ir 0.000 0.000 0.000; C -0.282 1.446 -1.632; C 0.463 0.310 -2.065; C -0.257 -0.918 -1.985; H 0.223 2.401 -1.551; H -1.331 1.508 -1.893; H 1.515 0.357 -2.309; H 0.267 -1.845 -2.181; H -1.306 -0.923 -2.253; C 0.915 1.239 1.112; O 1.460 2.003 1.760; C 0.899 -1.507 0.730; O 1.431 -2.425 1.146; C -1.849 -0.090 0.567; O -2.923 -0.145 0.940"}}, {"species": "Ir(allyl)(CO)2", "name": "(allyl)dicarbonyliridium", "formula": "C5H5IrO2", "spin": "singlet", "spins_tried": ["singlet", "triplet"], "starts_relaxed": {"by the learned potential": 30, "by DFT, until clearly higher": 4}, "in_PBE0-D3(BJ)": {"bonds_to_the_centre": [{"ligand": "allyl", "count": 1, "binds": "by 3 of its 3 possible donor atoms", "distances_Å": {"Ir–C": [2.176, 2.191, 2.191]}, "sum_of_those_bonds'_orders": 1.04, "ligand's_intrinsic_charge_e": -0.28}, {"ligand": "CO", "count": 2, "distances_Å": {"Ir–C": 1.863}, "bond_order": 1.05, "relaxed_force_constant_N_per_m": 384, "ligand's_intrinsic_charge_e": -0.07}], "angles_degrees": {"C–Ir–C": [95], "C–Ir–allyl": [132]}, "centre's_charge_e": {"intrinsic": 0.42, "Bader": 0.48}, "dipole_moment_D": 2.84, "highest_filled_level_eV": -6.72, "orbital_gap_eV": 4.78, "zero_point_energy_kJ_per_mol": 231.5, "entropy_at_298_K_J_per_mol_K": 391, "strongest_harmonic_infrared_bands_[cm⁻¹,km/mol]": [[493, 14], [526, 55], [595, 55], [2096, 1144], [2155, 780]], "atoms_Å": "Ir 0.000 0.000 0.000; C 1.249 -0.880 1.571; C 2.017 -0.712 0.401; C 1.590 -1.265 -0.822; H 1.524 -0.328 2.460; H 0.727 -1.817 1.746; H 2.774 0.066 0.384; H 1.094 -2.232 -0.835; H 2.120 -1.001 -1.727; C -1.212 0.899 1.093; O -1.943 1.449 1.777; C -0.829 0.465 -1.603; O -1.321 0.746 -2.594"}}, {"species": "CO", "name": "carbon monoxide", "formula": "CO", "smiles": "[C-]#[O+]", "spin": "singlet"}], "run_times": ["search over shapes, conformers and spins, with the learned potential OrbMol-v2, 3 runs (2 to 15 atoms): 11 to 120 s each on 4 vCPUs (AMD EPYC, Intel Xeon).", "PBE0-D3(BJ) relaxations and vibrations, in the DFT code, 2 runs (13 to 15 atoms): 423 to 434 s each on 8 vCPUs (AMD EPYC).", "single points in four functionals, with PBE0's charges and bond orders, in the DFT code, 2 runs (13 to 15 atoms): 111 to 125 s each on 8 vCPUs (AMD EPYC).", "PBE0-D3(BJ) relaxations and vibrations, in the DFT code (2 atoms): 6 s on 4 vCPUs (AMD EPYC).", "single points in four functionals, with PBE0's charges and bond orders, in the DFT code (2 atoms): 9 s on 4 vCPUs (AMD EPYC).", "PBE0 single points without and with spin–orbit coupling, in the DFT code (15 atoms): 11 s on 8 vCPUs (AMD EPYC).", "CCSD(T) in a triple-zeta basis, and MP2 in a quadruple-zeta one, in the DFT code (15 atoms): 334 s on 32 vCPUs (AMD EPYC).", "PBE0 single points without and with spin–orbit coupling, in the DFT code, 2 runs (2 to 13 atoms): 3 to 13 s each on 4 vCPUs (AMD EPYC).", "CCSD(T) in a triple-zeta basis, and MP2 in a quadruple-zeta one, in the DFT code (13 atoms): 223 s on 16 vCPUs (AMD EPYC).", "CCSD(T) in a triple-zeta basis, and MP2 in a quadruple-zeta one, in the DFT code (2 atoms): 3 s on 4 vCPUs (AMD EPYC).", "PBE0-D3(BJ) single points of the two unrelaxed fragments, in the DFT code (13 atoms): 17 s on 4 vCPUs (AMD EPYC)."]}